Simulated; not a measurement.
{"formula": "Ti2WPd", "space_group": "P4/mmm", "property": "plasma frequency and Fermi velocity", "method": {"name": "r²SCAN", "program": "The DFT code and BoltzTraP2 26.3.1", "known_error": "In our tests on 28 metals, its plasma frequencies missed the measured ones by 13% in the median and were mostly too high, most of all in the magnets Fe and FeSn, at 1.7 and 2.6 times the measured."}, "notes": ["BoltzTraP2 interpolated the bands from 288 irreducible k-points. The sums over the Fermi surface are at 300 K, without spin–orbit coupling. The plasma frequency is Drude's, unscreened. All electrons are taken to have one mean free path λ, which isn't calculated. Correlations that make electrons heavier are left out."], "structure": {"cell": {"a": 3.164, "c": 6.275}, "sites": [["Ti", "2g", 0, 0, 0.2403], ["W", "1c", 0.5, 0.5, 0], ["Pd", "1d", 0.5, 0.5, 0.5]], "relaxed_in": "r²SCAN", "starting_structure": "a calculated one from the Open Quantum Materials Database"}, "values": {"plasma_frequency_eV": 4.61, "rms_fermi_velocity_1e5_m_per_s": 4.51, "resistivity_times_mean_free_path_1e-16_ohm_m2": 11.1, "lowest_plasma_frequency_eV": 3.38, "highest_plasma_frequency_eV": 5.12, "resistivity_times_mean_free_path_along_best_axis_1e-16_ohm_m2": 9.01, "resistivity_times_mean_free_path_along_worst_axis_1e-16_ohm_m2": 21.0}, "ground_state": {"method": "r²SCAN", "program": "dft", "energy_above_hull_meV_per_atom": 0, "magnetic_order": "none"}, "notes_on_the_results": {"notes": ["The plasma frequency is 5.12 eV in the ab plane and 3.38 along c, with a root mean square of 4.61. On their own k-mesh, these sums have 0.63 states per eV and atom at the Fermi level.", "The resistivity times λ is 9.01 × 10⁻¹⁶ Ω m² in the ab plane and 21.0 along c, with a harmonic mean of 11.1."]}, "run_times": {"this_property": ["r²SCAN single point with band energies, 3 runs (4 atoms, 810 k-points): from 10 s (bands at 320 k-points) to 13 s (bands at 288 k-points) on 4 vCPUs, summing to 36 s.", "BoltzTraP2, band interpolation and Boltzmann transport, 2 runs (4 atoms, 5 bands): 6 s (126 irreducible k-points) and 7 s (288 irreducible k-points) on 4 vCPUs (AMD EPYC).", "Together these used 3.3 vCPU-minutes."]}}